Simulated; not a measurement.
{"formula": "LaYTi2O6", "space_group": "Pmc2_1", "property": "electronic permittivity and Born charges", "method": {"name": "HSE06 perturbation theory, with the ions held, on the structure from r²SCAN+U (U = 1.4 eV on Ti), in its magnetic order", "program": "dft", "known_error": "In our tests of HSE06 on 15 magnetic insulators, beside four in which it gave no value or didn't finish, the electronic permittivity was typically 6% from the measured one, and no crystal's mean error was much over 10%, except in two compounds of Eu, whose values were 20 and 51% too high."}, "notes": ["The indices and the reflectance, at normal incidence, hold well below the gap and above the vibrations, and the polarisability is by Clausius and Mossotti's relation. A single permittivity is a mean over directions, and the single index and the reflectance follow from the mean electronic permittivity. The principal indices are listed lowest first, and the birefringence is their spread.", "Tensors have x along a and y in the plane of a and b, and a Born tensor is that of the atom at its site's listed position, with a row for each direction of the field. An element's sites are numbered in the structure's order.", "The structure's stability wasn't tested in HSE06.", "The remaining notes are on the crystal's structure and ground state.", "r²SCAN+U can choose the wrong magnetic order, or give one to a crystal that really has none.", "A U can give moments to a compound with one d electron that really has none, as it does the metal SrVO₃, and VO₂, whose ions really pair."], "caution": "Some of these results are doubtful; see the notes after them.", "structure": {"cell": {"a": 7.805, "b": 5.46, "c": 5.706}, "sites": [["La", "2a", 0, 0.2354, 0], ["Y", "2b", 0.5, 0.2672, 0.1335], ["Ti", "4c", 0.2578, 0.2468, 0.5612], ["O", "2a", 0, 0.3364, 0.5762], ["O", "2b", 0.5, 0.1271, 0.5197], ["O", "4c", 0.2109, 0.055, 0.2524], ["O", "4c", 0.3115, 0.4508, 0.8683]], "relaxed_in": "r²SCAN+U (U = 1.4 eV on Ti)", "starting_structure": "a calculated one from the Materials Project"}, "values": {"electronic_permittivity": 4.98, "refractive_index": 2.23, "principal_refractive_indices": [2.197, 2.243, 2.253], "birefringence": 0.056, "reflectance_below_the_gap": 0.145, "electronic_polarisability_Å3_per_formula_unit": 16.5, "electronic_permittivity_tensor": [[4.83, 0, 0], [0, 5.03, 0], [0, 0, 5.08]], "born_charges_e": [{"site": "La", "mean": 4.25, "tensor": [[4.11, 0, 0], [0, 4.32, -0.44], [0, -0.28, 4.32]]}, {"site": "Y", "mean": 3.94, "tensor": [[3.9, 0, 0], [0, 4.04, -0.23], [0, -0.1, 3.88]]}, {"site": "Ti", "mean": 3.68, "tensor": [[3.68, -0.14, -0.15], [0.05, 3.83, -0.29], [-0.09, -0.49, 3.53]]}, {"site": "O1", "mean": -2.66, "tensor": [[-3.24, 0, 0], [0, -2.66, 0.41], [0, 0.52, -2.06]]}, {"site": "O2", "mean": -2.61, "tensor": [[-3.54, 0, 0], [0, -2.36, 0.49], [0, 0.51, -1.94]]}, {"site": "O3", "mean": -2.63, "tensor": [[-2.23, 0.18, -0.15], [0.11, -2.82, -0.6], [-0.2, -0.58, -2.84]]}, {"site": "O4", "mean": -2.51, "tensor": [[-2.07, 0.04, -0.11], [0.05, -2.68, -0.56], [-0.13, -0.59, -2.79]]}]}, "ground_state": {"method": "r²SCAN+U", "program": "dft", "energy_above_hull_meV_per_atom": 12, "magnetic_order": "antiferromagnetic"}, "notes_on_the_results": {"notes": ["Where the gap without exact exchange is narrow or closed, as it is here, HSE06's electronic permittivity can be far off."]}, "run_times": {"this_property": ["HSE06 single point (40 atoms, 18 k-points, spin-polarised): 12 min on 16 vCPUs (AMD EPYC).", "HSE06 DFPT permittivity and Born charges with their ground state (40 atoms, 18 k-points, further k-points of its own for the field's response, spin-polarised): 11 min on 32 vCPUs (Intel Xeon).", "Together these used 8.7 vCPU-hours."]}}